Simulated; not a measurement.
{"formula": "Gd2Ni2Sn", "space_group": "Cmmm", "property": "relaxed structure and formation energy", "method": {"name": "r²SCAN", "program": "dft", "known_error": "On alloys and other crystals with few anions or none in our tests, it missed measured formation enthalpies by 0.05 eV per atom and volumes by 1.5% on average. Its competing phases and elements may have used any of our builds. Put on one zero, their energies agreed within 0.13 meV per atom in nine of ten, but about one magnetic run in fifty ended in another state."}, "notes": ["A learned potential took the relaxation's first steps, and DFT finished it. No distortion of lower symmetry was looked for, except any that an order of spins or orbitals brings, so the crystal may be unstable against one.", "The values with spin–orbit coupling rest on a further run, with no atom moved and the spins started along c. All the others leave it out.", "The hull is built from a list of measured and predicted phases of these elements, in the same method. Most of those were relaxed by a learned potential and then loosely by DFT, which in a few left the potential's cell as it was.", "In our tests the cohesive energies of 22 transition metals missed by 0.4 eV per atom on average, and a compound carries its elements' errors in proportion.", "The states at the Fermi level are averaged over about 0.1 eV.", "r²SCAN puts grey tin, the reference for Sn, about 0.1 eV per atom too far below white tin, the metal (against the real difference in Mehl et al., arXiv:2010.07168). So a metal's formation energy can be about 0.1 eV too high for each Sn atom, as our fit to measured intermetallics also finds, with a wide scatter. That changes its energy above the hull only where elemental Sn is a competing phase.", "r²SCAN can choose the wrong magnetic order in a metal."], "caution": "Some of these results are doubtful; see the notes after them.", "structure": {"cell": {"a": 3.981, "b": 13.906, "c": 3.715}, "sites": [["Gd", "4i", 0, 0.1363, 0], ["Ni", "4j", 0, 0.3018, 0.5], ["Sn", "2c", 0.5, 0, 0.5]], "relaxed_in": "r²SCAN", "before_relaxation": {"source": "a calculated one from the Open Quantum Materials Database", "space_group": "Cmmm", "cell": {"a": 4.035, "b": 13.942, "c": 3.684}, "sites": [["Gd", "4i", 0, 0.1361, 0], ["Ni", "4j", 0, 0.3015, 0.5], ["Sn", "2c", 0.5, 0, 0.5]]}}, "values": {"formation_energy_eV_per_atom": -0.541, "energy_above_hull_meV_per_atom": 34, "cohesive_energy_eV_per_atom": 4.66, "band_gap_eV": 0.0, "states_at_fermi_level_per_eV_per_atom": 0.67, "unenhanced_sommerfeld_coefficient_mJ_per_K2_per_mol_of_atoms": 1.58, "density_g_per_cm3": 8.89, "volume_Å3_per_atom": 20.56, "magnetic_order": "antiferromagnetic", "kind_of_order_is_decided_in_this_method": false, "net_moment_μB_per_formula_unit": 0.0, "formation_energy_with_spin_orbit_eV_per_atom": -0.546, "band_gap_with_spin_orbit_eV": 0.0, "states_at_fermi_level_with_spin_orbit_per_eV_per_atom": 0.67, "dimensions_of_bonding": 3, "is_polar": false, "nearest_neighbours_Å": {"Ni–Ni": 2.46, "Ni–Sn": 2.76, "Gd–Ni": 2.85}, "neighbours": {"Gd": "6 Ni (4 at 2.85 and 2 at 2.96 Å), 4 Sn at 3.32 Å and 5 Gd (2 at 3.71, 2 at 3.74 and 1 at 3.79 Å)", "Ni": "2 Ni at 2.46 Å (108° apart), 1 Sn at 2.76 Å and 6 Gd (4 at 2.85 and 2 at 2.96 Å)", "Sn": "2 Ni at 2.76 Å (180° apart) and 8 Gd at 3.32 Å"}, "shortest_distances_of_other_pairs_Å": {"Sn–Sn": 3.71}, "lowest_mixture_of_other_formulas": [{"formula": "Gd2Ni7", "space_group": "R-3m", "share_of_atoms": 0.45, "formation_energy_eV_per_atom": -0.311, "structure_is_from": "the Materials Project"}, {"formula": "Gd5Sn3", "space_group": "I4/mcm", "share_of_atoms": 0.4, "formation_energy_eV_per_atom": -0.842, "structure_is_by_analogy": true}, {"formula": "GdNiSn", "space_group": "Pnma", "share_of_atoms": 0.15, "formation_energy_eV_per_atom": -0.653}], "energy_above_that_mixture_meV_per_atom": 34}, "notes_on_the_results": {"notes": ["The formation energy is relative to ferromagnetic hcp Gd, ferromagnetic fcc Ni and grey Sn.", "Another structure of this formula, one built by analogy with a form of Tb₂Ni₂Sn, in space group P4/mbm, lies 21 meV per atom above the crystal.", "Not all of this formula's structures in our list were calculated, and another may lie nearer to the crystal in energy than the one that is 21 meV per atom higher.", "The relaxed crystal is itself among the listed phases, one from OQMD.", "The magnetic order is undecided, since the lowest states are too close to rank with confidence."]}, "run_times": {"relaxation_and_ground_state": ["The learned potential PET-OMat, first guess at the structure, which DFT may not use (5 atoms): 8 s on 4 vCPUs (Intel Xeon).", "r²SCAN single point, 13 runs (spin-polarised): from 10 s (5 atoms, 100 k-points) to 37 s (10 atoms, 160 k-points, light settings) on 4 vCPUs (Intel Xeon), summing to 4.7 min.", "r²SCAN single point, 5 runs (10 atoms, spin-polarised): from 7 s to 14 s (both of those: 192 k-points, light settings) on 16 vCPUs, summing to 54 s.", "r²SCAN relaxation, 2 runs (spin-polarised): 16 s (5 atoms, 384 k-points, 7 steps) and 28 s (10 atoms, 192 k-points, 6 steps) on 16 vCPUs (Intel Xeon).", "r²SCAN single point with band energies (10 atoms, 480 k-points, bands at 193 k-points, spin-polarised): 33 s on 16 vCPUs (Intel Xeon).", "r²SCAN single point with density of states (10 atoms, 135 k-points, 1,080-point k-mesh for the density of states, spin-polarised): 15 s on 16 vCPUs (AMD EPYC).", "r²SCAN+SOC single point with density of states (10 atoms, 135 k-points, 1,080-point k-mesh for the density of states): 45 s on 16 vCPUs (AMD EPYC).", "Together these used 70 vCPU-minutes."]}}